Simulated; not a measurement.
{"formula": "Ga3AlP4", "space_group": "P-43m", "property": "a dopant's or impurity's charge states, levels and formation energy", "of": {"defect": "interstitial Ti"}, "series": ["Guests between the atoms in Ga3AlP4 (P-43m)", "Ti between the atoms in different crystals"], "results": {"r²SCAN": {"method": {"name": "r²SCAN supercell at one k-point, searched from several starting structures in PBEsol, corrected for its size, and set against HSE06's band edges, with the energies of the states that are stable or nearly so from a larger supercell of 96 atoms", "program": "VASP 6.6.1 for the supercells and the alignment of the band edges, and our DFT code for the host's permittivities, gap in HSE06 and competing phases, with our own scripts for the search, the relaxations and the size correction", "known_error": "As it's run here, against 10 measured levels of interstitials (all in Si or Ge), this method was 0.08 eV off on average, or 7% of the gap (18% at worst), where guessing mid-gap is 27% off. Any that it didn't find in the gap (2) count as at its edge. That passed our mark. The tests of the method as it's run here weren't blind: the calculation, and our rules for which values count, were refined after results on those cases had been seen, though nothing was fitted to them. Formation energies were checked only for 8 interstitial 3d metals in Si, and were 0.43 eV (16%) from measured ones on average, and mostly too low.", "formation_energies": "They are VASP's, all lowered by 0.05 eV, which is our DFT code's difference from it on single points at a charge of +1, each with its own elements. That is because VASP's PAW files here are lighter."}, "values": {"host_band_gap_in_HSE06_eV": 2.29, "stable_charges": [4, 3, 2, 1, 0, -1], "transition_levels": [{"charges": "+4/+3", "above_valence_band_eV": 0.0, "below_conduction_band_eV": 2.29}, {"charges": "+3/+2", "above_valence_band_eV": 0.22, "below_conduction_band_eV": 2.06}, {"charges": "+2/+1", "above_valence_band_eV": 0.68, "below_conduction_band_eV": 1.61}, {"charges": "+1/0", "above_valence_band_eV": 1.98, "below_conduction_band_eV": 0.31}, {"charges": "0/-1", "above_valence_band_eV": 2.28, "below_conduction_band_eV": 0.0}], "formation_energy_with_fermi_level_at_valence_band_top_eV": {"+4": 1.17, "+3": 1.17, "+2": 1.39, "+1": 2.07, "0": 4.04, "-1": 6.33, "-2": 9.14}, "formation_energy_with_fermi_level_in_mid_gap_eV": 3.21, "growth_for_these_energies": {"favours_the_defect": "most", "chemical_potentials_from_elements_at_0_K_eV": {"Ti": -1.6}, "in_equilibrium_with": ["solid TiGa₃ from the Materials Project", "solid GaP from the Materials Project", "solid TiP from the Materials Project"]}, "unpaired_electrons": {"+4": 0, "+3": 1, "+2": 2, "+1": 3, "0": 2, "-1": 1}, "capture_of_a_carrier": {"charge_before": 2, "captures": "electron", "zero_phonon_line_eV": 1.61, "relaxation_energy_eV": 0.11, "mean_phonon_energy_meV": null, "huang_rhys_factor": null, "classical_barrier_to_nonradiative_capture_eV": null, "emission_peak_if_radiative_eV": 1.49, "emission_width_at_300_K_eV": 0.18}}, "bader_charges": {"method": "Bader's partition of r²SCAN's density in our DFT code, on VASP's structures and spins, in units of e. They are usually much smaller than formal charges.", "by_the_cell's_charge": {"+4": {"guest": 1.55, "nearest_neighbours": [{"element": "P", "count": 4, "mean_charge": -1.24, "in_the_perfect_crystal": -1.24}]}, "+3": {"guest": 1.47, "nearest_neighbours": [{"element": "Ga", "count": 5, "mean_charge": 0.88, "in_the_perfect_crystal": 0.92}, {"element": "P", "count": 4, "mean_charge": -1.23, "in_the_perfect_crystal": -1.24}]}, "+2": {"guest": 1.29, "nearest_neighbours": [{"element": "Ga", "count": 3, "mean_charge": 0.81, "in_the_perfect_crystal": 0.92}, {"element": "Al", "count": 1, "mean_charge": 2.17, "in_the_perfect_crystal": 2.21}, {"element": "P", "count": 6, "mean_charge": -1.27, "in_the_perfect_crystal": -1.24}]}, "+1": {"guest": 1.11, "nearest_neighbours": [{"element": "Ga", "count": 3, "mean_charge": 0.79, "in_the_perfect_crystal": 0.92}, {"element": "Al", "count": 1, "mean_charge": 2.17, "in_the_perfect_crystal": 2.21}, {"element": "P", "count": 6, "mean_charge": -1.29, "in_the_perfect_crystal": -1.24}]}, "0": {"guest": 1.07, "nearest_neighbours": [{"element": "Ga", "count": 3, "mean_charge": 0.75, "in_the_perfect_crystal": 0.92}, {"element": "Al", "count": 1, "mean_charge": 2.17, "in_the_perfect_crystal": 2.21}, {"element": "P", "count": 6, "mean_charge": -1.32, "in_the_perfect_crystal": -1.24}]}, "−1": {"guest": 1.03, "nearest_neighbours": [{"element": "Ga", "count": 3, "mean_charge": 0.71, "in_the_perfect_crystal": 0.92}, {"element": "Al", "count": 1, "mean_charge": 2.16, "in_the_perfect_crystal": 2.21}, {"element": "P", "count": 6, "mean_charge": -1.34, "in_the_perfect_crystal": -1.24}]}}}, "second_code": {"method": "Our DFT code repeated the stable states in r²SCAN as single points on VASP's structures and spins, with its own PAW files and its own energies of the elements. It then searched each for a lower electronic state, with the spin free and the atoms held. The structures, the band edges, any change in a larger supercell and any hydrogen-like estimate are taken from the first calculation, so those aren't checked.", "levels_above_valence_band": {"(+4/+3)": {"VASP_eV": 0.0, "dft_eV": 0.0, "difference_as_percent_of_the_gap": -0.2}, "(+3/+2)": {"VASP_eV": 0.22, "dft_eV": 0.25, "difference_as_percent_of_the_gap": 1.4}, "(+2/+1)": {"VASP_eV": 0.68, "dft_eV": 0.69, "difference_as_percent_of_the_gap": 0.6}, "(+1/0)": {"VASP_eV": 1.98, "dft_eV": 1.98, "difference_as_percent_of_the_gap": 0.1}, "(0/−1)": {"VASP_eV": 2.28, "dft_eV": 2.28, "difference_as_percent_of_the_gap": -0.2}}, "formation_energy_from_the_elements_in_mid_gap": {"VASP_eV": 1.66, "dft_eV": 1.61, "difference_as_percent": -2.8}, "search_by_charge": {"+4": "It found no state more than 0.05 eV lower.", "+3": "It found no state more than 0.05 eV lower.", "+2": "It found no state more than 0.05 eV lower.", "+1": "It found no state more than 0.05 eV lower.", "0": "It found no state more than 0.05 eV lower.", "−1": "It found no state more than 0.05 eV lower."}}, "g0w0": {"method": "Our DFT code ran G₀W₀ from r²SCAN, without spin–orbit coupling, on the host's own cell, with a k-mesh of 3×3×3, and on the defect's closed shells, with the supercell's 48 sites and one k-point. A closed shell's quasiparticle gives the level with the atoms held, and our own code corrects that for the cell's size, taking its charge as a point. VASP's energy of the relaxation that follows is added where an electron leaves, and subtracted where one arrives. A level that takes several electrons at once is the mean of its steps. These levels weren't converged in the cell's size or checked against measurements, and a d or f level can depend strongly on the functional from which G₀W₀ starts.", "host's_gap_eV": 2.5, "levels": {"(+4/+3)": {"r²SCAN's_level_as_percent_of_HSE06's_gap": 0, "G₀W₀'s_level_above_its_valence_band_eV": 0.11, "as_percent_of_its_gap": 4, "steps": [{"from_charge": 4, "to_charge": 3, "G₀W₀'s_level_with_the_atoms_held_eV": 0.1, "r²SCAN's_relaxation_energy_eV": 0.07, "change_in_a_larger_supercell_eV": 0.08}]}}}}, "HSE06": {"method": {"name": "HSE06 supercell at one k-point, with the atoms relaxed from where r²SCAN left them after a search in PBEsol, and corrected for its size, with r²SCAN's changes of energy in a larger supercell of 96 atoms", "program": "Our DFT code, after the semilocal runs in VASP 6.6.1, with our own scripts for the search, the relaxations and the size correction", "known_error": "As it's run here, against 9 measured levels of interstitials (all in Si or Ge), this method was 0.13 eV off on average, or 12% of the gap (28% at worst), where guessing mid-gap is 26% off. Any that it didn't find in the gap (2) count as at its edge. That missed our pass mark, since it lacked over a fifth of the levels. It gave no value for 1 more. The tests of the method as it's run here weren't blind: the calculation, and our rules for which values count, were refined after results on those cases had been seen, though nothing was fitted to them."}, "values": {"host_band_gap_eV": 2.29, "stable_charges": [3, 2, 1, 0], "transition_levels": [{"charges": "+3/+2", "above_valence_band_eV": 0.15, "below_conduction_band_eV": 2.13}, {"charges": "+2/+1", "above_valence_band_eV": 0.78, "below_conduction_band_eV": 1.51}, {"charges": "+1/0", "above_valence_band_eV": 2.11, "below_conduction_band_eV": 0.18}]}}, "DD-RSH-CAM": {"method": {"name": "DD-RSH-CAM supercell at one k-point, with the atoms relaxed from where r²SCAN left them after a search in PBEsol, and corrected for its size, with r²SCAN's changes of energy in a larger supercell of 96 atoms", "program": "Our DFT code, after the semilocal runs in VASP 6.6.1, with our own scripts for the search, the relaxations and the size correction", "known_error": "As it's run here, against 9 measured levels of interstitials (all in Si or Ge), this method was 0.23 eV off on average, or 20% of the gap (54% at worst), and mostly too high, where guessing mid-gap is 26% off. Any that it didn't find in the gap (2) count as at its edge. That missed our pass mark, since it lacked over a fifth of the levels. It gave no value for 1 more. The tests of the method as it's run here weren't blind: the calculation, and our rules for which values count, were refined after results on those cases had been seen, though nothing was fitted to them."}, "values": {"stable_charges": null, "transition_levels": null}}}, "formation_energy_from_the_elements_in_mid_gap": {"about": "The guest comes from its element at 0 K, and any atom that it replaces returns to its own, so no compound limits their chemical potentials. The Fermi level is in the middle of HSE06's gap, and each method has its own lowest charge there. The elements have r²SCAN's structures and magnetic orders in each method, but for weak moments and moves worth under 0.05 eV, and any change that r²SCAN found in a larger supercell is added in each. Unless it's noted otherwise, the r²SCAN and rev-vdW-DF2 values are VASP's, shifted by our DFT code's difference from it on single points in r²SCAN. The HSE06 value comes from the same code and supercells as its levels, with no dispersion forces. The rev-vdW-DF2 value comes from single points in VASP on r²SCAN's structures and spins, at each charge within 0.5 eV of the lowest in r²SCAN. HSE06's and rev-vdW-DF2's formation energies haven't been checked against measurements. HSE06's value rests on elemental Ti, and a hybrid is poorly suited to a metal with partly filled d bands.", "r²SCAN": {"program": "VASP, shifted towards our DFT code", "charge": 1, "energy_eV": 1.61}, "HSE06": {"program": "our DFT code", "charge": 1, "energy_eV": 1.43, "by_charge_with_fermi_level_at_valence_band_top_eV": {"+3": -0.65, "+2": -0.5, "+1": 0.28, "0": 2.39}}, "rev-vdW-DF2": {"program": "VASP, shifted towards our DFT code", "charge": 1, "energy_eV": 1.91}, "agreement": {"on_the_sign": "they agree", "spread_eV": 0.48, "spread_as_percent_of_the_mean_size": 29}}, "explaining_quantities": {"about": "These are for the first supercell, and the charges that came out stable, except those whose energy is only an estimate. Each functional relaxes from the last one's structure, and stops once it's predicted to gain under 8 meV more (16 in r²SCAN, after its first step), so distances may be a few hundredths of an Å off its own minimum, or still the last one's. One k-point can split bonds that should be equal, by as much as 6% for a soft centre in a narrow gap, and so a splitting of that size doesn't show a real distortion. A guest's move off its site may be false too. Orbitals are Kohn–Sham ones at the supercell's one k-point, which misses the band edges, and count from that functional's own valence-band top with no correction for the cell's charge, so they aren't transition levels. The nearest atoms needn't all be bonded.", "host_band_edges_on_r²SCAN's_structure_with_the_mean_potentials_aligned": {"r²SCAN": {"valence_band_top_eV": 0.0, "conduction_band_bottom_eV": 1.89}, "HSE06": {"valence_band_top_eV": -0.26, "conduction_band_bottom_eV": 2.03}}, "host_static_permittivity_in_r²SCAN_principal_values": [10.9, 10.9, 10.9], "r²SCAN": {"moments_and_shares": "within VASP's atomic spheres", "by_charge": {"+4": {"nearest_atoms_Å": {"P": [2.35, 2.36, 2.36, 2.36], "Ga": [2.9, 2.9, 2.9, 2.91], "Al": [2.92, 2.92]}, "largest_move_of_a_host_atom_Å": 0.19, "the_cell's_moment_μB": 0, "highest_filled_orbital": {"eV": -0.83, "percent_on_the_guest": 1}, "lowest_empty_orbital": {"eV": 0.68, "percent_on_the_guest": 66}}, "+3": {"no_atom_moved_in_this_functional": true, "nearest_atoms_Å": {"P": [2.38, 2.38, 2.38, 2.38], "Ga": [2.88, 2.88, 2.88, 2.89, 2.89, 2.9]}, "largest_move_of_a_host_atom_Å": 0.18, "the_cell's_moment_μB": 1, "moment_on_the_guest_μB": 0.63, "highest_filled_orbital": {"eV": 0.47, "percent_on_the_guest": 67}, "lowest_empty_orbital": {"eV": 0.8, "percent_on_the_guest": 68}}, "+2": {"nearest_atoms_Å": {"Ga": [2.58, 2.58, 2.59], "Al": [2.6], "P": [2.65, 2.68, 2.73, 2.73, 2.75, 2.76]}, "largest_move_of_a_host_atom_Å": 0.26, "the_cell's_moment_μB": 2, "moment_on_the_guest_μB": 1.35, "highest_filled_orbital": {"eV": 0.27, "percent_on_the_guest": 71}, "lowest_empty_orbital": {"eV": 0.92, "percent_on_the_guest": 74}}, "+1": {"nearest_atoms_Å": {"Ga": [2.54, 2.55, 2.55], "Al": [2.59], "P": [2.72, 2.72, 2.72, 2.75, 2.75, 2.75]}, "largest_move_of_a_host_atom_Å": 0.2, "the_cell's_moment_μB": 3, "moment_on_the_guest_μB": 1.73, "highest_filled_orbital": {"eV": 0.83, "percent_on_the_guest": 71}, "lowest_empty_orbital": {"eV": 1.75, "percent_on_the_guest": 30}}, "0": {"nearest_atoms_Å": {"Ga": [2.52, 2.52, 2.55], "Al": [2.59], "P": [2.72, 2.72, 2.72, 2.75, 2.75, 2.78]}, "largest_move_of_a_host_atom_Å": 0.2, "the_cell's_moment_μB": 2, "moment_on_the_guest_μB": 1.38, "highest_filled_orbital": {"eV": 1.59, "percent_on_the_guest": 40}, "lowest_empty_orbital": {"eV": 1.88, "percent_on_the_guest": 29}}, "-1": {"nearest_atoms_Å": {"Ga": [2.51, 2.52, 2.52], "Al": [2.59], "P": [2.72, 2.72, 2.74, 2.75, 2.75, 2.77]}, "largest_move_of_a_host_atom_Å": 0.18, "the_cell's_moment_μB": 1, "moment_on_the_guest_μB": 1.0, "highest_filled_orbital": {"eV": 1.73, "percent_on_the_guest": 41}, "lowest_empty_orbital": {"eV": 2.29, "percent_on_the_guest": 26}}}}, "HSE06": {"moments_and_shares": "Hirshfeld's and Voronoi's, in our DFT code", "by_charge": {"+3": {"nearest_atoms_Å": {"P": [2.39, 2.39, 2.39, 2.39], "Ga": [2.89, 2.89, 2.89, 2.9, 2.9, 2.91]}, "largest_move_of_a_host_atom_Å": 0.18, "the_cell's_moment_μB": 1, "moment_on_the_guest_μB": 0.71, "highest_filled_orbital": {"eV": 0.09, "percent_on_the_guest": 43}, "lowest_empty_orbital": {"eV": 1.38, "percent_on_the_guest": 39}}, "+2": {"nearest_atoms_Å": {"Ga": [2.6, 2.61, 2.62], "Al": [2.62], "P": [2.64, 2.66, 2.71, 2.72, 2.73, 2.73]}, "largest_move_of_a_host_atom_Å": 0.29, "the_cell's_moment_μB": 2, "moment_on_the_guest_μB": 1.41, "highest_filled_orbital": {"eV": 0.03, "percent_on_the_guest": 50}, "lowest_empty_orbital": {"eV": 1.75, "percent_on_the_guest": 47}}, "+1": {"nearest_atoms_Å": {"Ga": [2.57, 2.57, 2.57], "Al": [2.6], "P": [2.7, 2.7, 2.71, 2.73, 2.73, 2.73]}, "largest_move_of_a_host_atom_Å": 0.22, "the_cell's_moment_μB": 3, "moment_on_the_guest_μB": 1.8, "highest_filled_orbital": {"eV": 0.76, "percent_on_the_guest": 51}, "lowest_empty_orbital": {"eV": 2.26, "percent_on_the_guest": 9}}, "0": {"nearest_atoms_Å": {"Ga": [2.54, 2.54, 2.57], "Al": [2.6], "P": [2.7, 2.71, 2.71, 2.73, 2.73, 2.76]}, "largest_move_of_a_host_atom_Å": 0.22, "the_cell's_moment_μB": 2, "moment_on_the_guest_μB": 1.53, "highest_filled_orbital": {"eV": 1.87, "percent_on_the_guest": 16}, "lowest_empty_orbital": {"eV": 2.36, "percent_on_the_guest": 8}}}}, "DD-RSH-CAM": {"moments_and_shares": "Hirshfeld's and Voronoi's, in our DFT code", "by_charge": {"+3": {"is_settled": false, "nearest_atoms_Å": {"P": [2.39, 2.4, 2.4, 2.4], "Ga": [2.88, 2.89, 2.89, 2.9, 2.91, 2.92]}, "largest_move_of_a_host_atom_Å": 0.18, "the_cell's_moment_μB": 1, "moment_on_the_guest_μB": 0.76, "highest_filled_orbital": {"eV": -0.22, "percent_on_the_guest": 37}, "lowest_empty_orbital": {"eV": 1.58, "percent_on_the_guest": 35}}, "+2": {"is_settled": false, "nearest_atoms_Å": {"Ga": [2.61, 2.61, 2.63], "Al": [2.61], "P": [2.65, 2.67, 2.71, 2.72, 2.73, 2.73]}, "largest_move_of_a_host_atom_Å": 0.29, "the_cell's_moment_μB": 2, "moment_on_the_guest_μB": 1.47, "highest_filled_orbital": {"eV": -0.21, "percent_on_the_guest": 45}, "lowest_empty_orbital": {"eV": 2.06, "percent_on_the_guest": 37}}, "+1": {"is_settled": false, "nearest_atoms_Å": {"Ga": [2.58, 2.58, 2.58], "Al": [2.6], "P": [2.7, 2.7, 2.7, 2.72, 2.72, 2.72]}, "largest_move_of_a_host_atom_Å": 0.23, "the_cell's_moment_μB": 3, "moment_on_the_guest_μB": 1.83, "highest_filled_orbital": {"eV": 0.73, "percent_on_the_guest": 48}, "lowest_empty_orbital": {"eV": 2.41, "percent_on_the_guest": 7}}, "0": {"is_settled": false, "nearest_atoms_Å": {"Ga": [2.56, 2.56, 2.58], "Al": [2.6], "P": [2.7, 2.7, 2.7, 2.72, 2.72, 2.75]}, "largest_move_of_a_host_atom_Å": 0.23, "the_cell's_moment_μB": 2, "moment_on_the_guest_μB": 1.67, "highest_filled_orbital": {"eV": 1.92, "percent_on_the_guest": 9}, "lowest_empty_orbital": {"eV": 2.49, "percent_on_the_guest": 6}}}}}, "structure": {"host": {"relaxed_in": "r²SCAN", "relaxed_by": "our DFT code", "cell": {"a": 5.459}, "sites": [["Ga", "3c", 0, 0.5, 0.5], ["Al", "1a", 0, 0, 0], ["P", "4e", 0.25, 0.25, 0.25]], "starting_structure": "an ordered model of a disordered alloy, made by putting other elements into a structure from the Materials Project or the Crystallography Open Database and relaxing it with the learned potential PET-OMat"}, "defect_in_r²SCAN": {"supercell_vectors_Å": [[-5.459, -5.459, 5.459], [-5.459, 5.459, 5.459], [-5.459, 0.0, -10.919]], "the_16_nearest_atoms_from_the_guest_by_charge_Å": {"+4": [["P", 1.37, 1.35, -1.36], ["P", -1.37, 1.35, 1.37], ["P", -1.37, -1.37, -1.35], ["P", 1.36, -1.37, 1.36], ["Ga", 0.0, 2.9, 0.0], ["Ga", 0.0, -2.9, 0.0], ["Ga", -0.02, -0.01, -2.9], ["Ga", 0.01, -0.01, 2.91], ["Al", 2.92, -0.01, 0.01], ["Al", -2.92, -0.01, 0.0], ["P", -1.4, 4.1, -1.39], ["P", 1.39, 4.1, 1.4], ["P", -1.4, 1.38, -4.12], ["P", 1.39, 1.38, 4.12], ["P", 1.37, -1.4, -4.13], ["P", 4.13, 1.38, 1.41]], "+3": [["P", 1.36, -1.39, 1.37], ["P", -1.37, -1.39, -1.36], ["P", 1.37, 1.37, -1.38], ["P", -1.38, 1.36, 1.39], ["Ga", -0.01, 2.88, 0.0], ["Ga", -0.01, 0.01, -2.88], ["Ga", 2.88, 0.01, 0.0], ["Ga", 0.0, 0.01, 2.89], ["Ga", -2.89, 0.0, 0.0], ["Ga", -0.01, -2.9, 0.0], ["P", 1.38, 4.11, 1.39], ["P", -1.4, 4.11, -1.39], ["P", 4.12, 1.38, 1.39], ["P", -1.4, 1.39, -4.12], ["P", 1.39, 1.39, 4.13], ["P", 1.37, -1.39, -4.13]], "+2": [["Ga", -1.45, 1.49, -1.53], ["Ga", 1.54, 1.51, 1.42], ["Ga", -1.46, -1.58, 1.44], ["Al", 1.48, -1.52, -1.51], ["P", 0.05, -0.04, 2.65], ["P", -2.68, -0.04, -0.04], ["P", 0.03, 2.73, -0.03], ["P", 2.73, -0.05, -0.03], ["P", 0.01, -0.05, -2.75], ["P", 0.03, -2.76, -0.04], ["Ga", -1.32, 1.33, 4.05], ["Ga", -4.08, 1.34, 1.31], ["Ga", -1.34, 4.11, 1.32], ["Al", 1.42, -1.42, 4.05], ["Al", -4.06, -1.42, -1.41], ["Ga", 1.37, 1.32, -4.13]], "+1": [["Ga", -1.45, -1.51, 1.45], ["Ga", 1.52, 1.45, 1.45], ["Ga", -1.46, 1.44, -1.51], ["Al", 1.49, -1.49, -1.5], ["P", 0.03, 2.72, -0.03], ["P", 0.05, -0.04, 2.72], ["P", -2.72, -0.04, -0.04], ["P", 0.04, -2.75, -0.04], ["P", 2.75, -0.05, -0.03], ["P", 0.02, -0.05, -2.75], ["Ga", -1.33, 1.33, 4.07], ["Ga", -4.08, 1.33, 1.32], ["Ga", -1.33, 4.09, 1.32], ["Al", -4.07, -1.41, -1.41], ["Al", 1.41, -1.41, 4.07], ["Al", 1.38, 4.09, -1.38]], "0": [["Ga", 1.48, 1.46, 1.42], ["Ga", -1.42, 1.46, -1.48], ["Ga", -1.45, -1.51, 1.46], ["Al", 1.49, -1.49, -1.5], ["P", 0.04, -0.06, 2.72], ["P", 0.04, -2.72, -0.04], ["P", -2.72, -0.06, -0.03], ["P", 2.75, -0.07, -0.04], ["P", 0.02, -0.07, -2.75], ["P", 0.03, 2.78, -0.03], ["Ga", -1.32, 1.32, 4.06], ["Ga", -4.08, 1.33, 1.31], ["Ga", -1.33, 4.1, 1.33], ["Al", -4.06, -1.41, -1.4], ["Al", 1.4, -1.42, 4.07], ["Ga", 1.36, 1.32, -4.12]], "-1": [["Ga", -1.42, -1.5, 1.43], ["Ga", 1.49, 1.46, 1.41], ["Ga", -1.41, 1.46, -1.49], ["Al", 1.5, -1.49, -1.5], ["P", -2.72, -0.03, -0.05], ["P", 0.06, -0.03, 2.72], ["P", 0.07, -2.74, -0.07], ["P", 2.75, -0.05, -0.05], ["P", 0.04, -0.05, -2.75], ["P", 0.05, 2.77, -0.05], ["Ga", -1.3, 1.34, 4.05], ["Ga", -4.06, 1.34, 1.29], ["Ga", -1.31, 4.1, 1.3], ["Al", -4.05, -1.4, -1.41], ["Al", 1.41, -1.4, 4.05], ["Ga", 1.4, -4.1, 1.32]]}}}, "notes": {"on all the methods": ["Charges from +4 to −2 were calculated, in a supercell of 48 atoms whose images lie 9.5 Å apart. There, at one mean-value k-point, away from Γ, VASP relaxed 200 defect structures with PBEsol, and then, with r²SCAN, the best at each charge that the defect held. A relaxation stops, often at its first step in the second functional, once it is predicted to gain under 4 meV more in the first or 8 meV in the second (16 after its first step), and that gain is counted. One that runs out of steps may have up to 50 meV left. The size correction (after Kumagai and Oba) uses a static permittivity of 10.9. Of the structures in PBEsol, 144 began from random places, at charges of +4, +3, +2, +1, 0 and −1. An earlier best structure at each such charge was also relaxed further in PBEsol, towards a tolerance of 0.2 meV. Where PBEsol left other forms near the best there, the lowest few were relaxed in r²SCAN too. Last, five in PBEsol began from the best structure of a nearby charge. That stage, with its finds carried to nearby charges, lowered the first supercell's own state by 0.27 eV at +2. Since the first supercell's size can decide between close structures, two more of them, at charges of +4 and +3, were relaxed in r²SCAN in a larger one too. No clearly lower state came of that.", "Only its likeliest places and some random ones were calculated, so a lower one may have been missed.", "A guest that takes a host atom's site, and leaves that atom between the others, can count as this defect too, but the search often misses such forms. The values aren't compared with those of the two as separate defects, which may cost less.", "Every value leaves out spin–orbit coupling, which in r²SCAN narrows the host's gap by 0.02 eV (1%).", "The host was relaxed with its symmetry kept. On a coarser k-mesh that both codes took, VASP's gap with the supercell's PAW files differs from our DFT code's in HSE06 by +0.000 eV (+0.0%), and in DD-RSH-CAM by +0.007 eV (+0.3%).", "DD-RSH-CAM's share of exact exchange comes from the electronic permittivity in r²SCAN, and wasn't made self-consistent. Fitted to the screening in the random-phase approximation on r²SCAN's bands, its inverse range is 1.25 Å⁻¹.", "The search can still miss a lower structure. In 91 settled defects of a random sample, twelve further random starting structures at each charge that they held lowered the least energy at some Fermi level by over 0.1 eV in 11, in r²SCAN's first supercell. The median of those falls was 0.4 eV (17% of the gap), and the largest 1.9 eV. Counting unstable charges too, 27 of 424 states fell by over 0.1 eV. This record's search had one more round than was tested there, and how often that still misses a structure wasn't measured.", "At a charge of +2, the search's last stage replaced its earlier state, for a gain of under 0.5 eV. That earlier state could still be the lower in a larger supercell or a hybrid.", "To scale any error here, 0.1 eV is 4.4% of this crystal's gap in HSE06. The tests and other runs of ours that the methods' notes cite mostly used earlier builds of the programs."], "on r²SCAN": ["Aligned by the mean electrostatic potential, HSE06's valence-band top lies 0.26 eV below r²SCAN's, and its conduction-band bottom 0.14 eV above r²SCAN's, whose gap is 1.89 eV with the supercell's settings. Unless it is said below, a deep level stays put while those edges move, so its depth changes by that edge's shift.", "With r²SCAN, VASP also relaxed the states that are stable or nearly so in a larger supercell, of 96 atoms whose images lie 13.4 Å apart, and corrected them likewise. That changed their energies by −0.21 eV at +4, −0.13 eV at +3, +0.11 eV at +2, +0.08 eV at +1, +0.24 eV at 0 and +0.32 eV at −1. The results include those changes, while the structures and the relaxation that follows a capture are the first cell's. Any other charge takes the change of the nearest one that was repeated. Counting from the valence-band top, the first cell alone gave (+2/+1) at 0.71 eV; (+1/0) at 1.81 eV; (0/−1) at 2.20 eV. A still larger cell might move (+3/+2) and (+1/0) by up to as much again, either way.", "At a charge of +4, it has 4 P at 2.36 Å. At a charge of +3, with one unpaired electron and 81% of the atoms' spin on one Ti, it has 4 P at 2.38 Å and 5 Ga at 2.89 Å. At a charge of +2, with two unpaired electrons and 89% of the atoms' spin on one Ti, it has 3 Ga at 2.59 Å, 1 Al at 2.60 Å and 6 P at 2.65 to 2.76 Å. At a charge of +1, with three unpaired electrons and 82% of the atoms' spin on one Ti, it has 3 Ga at 2.55 Å, 1 Al at 2.59 Å and 6 P at 2.72 to 2.75 Å. At a charge of 0, with two unpaired electrons and 86% of the atoms' spin on one Ti, it has 3 Ga at 2.52 to 2.55 Å, 1 Al at 2.59 Å and 6 P at 2.72 to 2.78 Å.", "These energies put the crystal 3 meV per atom above its competing phases of other formulas, which is within the functional's error, so it is taken as level with them, which narrows the chemical potentials' range or fixes them. From its element at 0 K, whatever else that would form, it costs 1.60 eV less.", "At a charge of +2 the defect can capture an electron from the conduction-band bottom, which frees 1.61 eV. The atoms then move, by 1.2 amu^½ Å in mass-weighted distance, and give 0.11 eV to phonons, so the emission peaks at 1.49 eV. Of that relaxation, 0.03 eV is the correction for the cell's size, mostly for the ions' polarisation beyond it. The motion and its forces are only those within the cell. They relax too little within the cell for the phonons' energy to be told from noise, but by a classical estimate the band is 0.18 eV wide at half its height at 300 K. As it came, that energy is 35 meV, for a Huang–Rhys factor of 3.2, which is only for information. The two states' parabolas cross 4.9 eV up, which is the classical barrier to capture without light. Any error in HSE06's gap passes into these energies. This isn't the light of a transition within Ti's own d or f shells, which wasn't calculated. With so little relaxation the barrier can't be told from noise either. In our tests of an earlier version of this method in GaN, emission peaks were 0.15 to 0.9 eV too low, or 4 to 26% of its gap.", "Where Ti has a partly filled d or f shell, its levels are less sure, since r²SCAN misplaces such a shell. That near the valence-band top, and at so high a charge, (+4/+3) and (+3/+2) may not lie in the gap at all, given the error of the correction for the cell's size.", "At a charge of −2, where it isn't stable, the last carriers may be the band's own, which only so small a cell holds near the defect. The size correction reaches 3.2 eV in the first supercell, so the energy at a charge of +4 and +3 is less sure. The level (+4/+3) lies inside r²SCAN's own valence band, and would leave the gap if it moved with that edge to HSE06's. The level (+3/+2) lies inside r²SCAN's own valence band, and would leave the gap if it moved with that edge to HSE06's. The level (0/−1) lies inside r²SCAN's own conduction band, and would leave the gap if it moved with that edge to HSE06's. The level (0/−1) lies so near the conduction-band bottom that the charge −1 may not be stable. The charge +3 is stable by only 0.11 eV, which is within this method's error, so it may not be stable at all. Its structure at a charge of −1 isn't described here, and may differ by bonds that are broken or made.", "The chemical potentials rest on energies at 0 K in r²SCAN, by our DFT code, of the elements, the host and any competing phases, each relaxed within its symmetry and searched for lower magnetic states in small cells. Those phases were picked from lists of known and predicted crystals by earlier calculations and learned potentials' estimates, so one may have been missed. Unmeasured cells that seem to be only the host with a little of the guest weren't counted.", "Only the nearest neighbours are listed, so longer bonds may be left out."], "on HSE06": ["Our DFT code then relaxed the perfect cell and seven of the defect's structures in HSE06, on the same lattice. The perfect cell's atoms hardly moved. The valence-band top and the gap of 2.29 eV are HSE06's by our DFT code for the crystal's own cell, whose atoms were relaxed likewise, but on a k-mesh and with its symmetry kept. That hardly changed the gap.", "At each structure's end our DFT code searched for a lower electronic state, with the net spin free. The atoms were held in that search, so it can miss a state that is lower only once they have moved. For the states that count it found none more than 0.03 eV lower.", "With r²SCAN, VASP also relaxed the states that are stable or nearly so in a larger supercell, of 96 atoms whose images lie 13.4 Å apart, and corrected them likewise. That changed their energies by −0.21 eV at +4, −0.13 eV at +3, +0.11 eV at +2, +0.08 eV at +1, +0.24 eV at 0 and +0.32 eV at −1. HSE06 wasn't run in that cell, and its energies at those charges are given the same changes. A still larger cell might move a level by up to as much again, either way. Any other charge takes the change of the nearest one that was repeated.", "No negative state was found to be stable in the gap (though the crossing (0/−1) lies only 0.12 eV inside the conduction band).", "Counting from the valence-band top, the study from r²SCAN's energies, in the same gap, has (+4/+3) at 0.00 eV; (+3/+2) at 0.22 eV; (+2/+1) at 0.68 eV; (+1/0) at 1.97 eV; (0/−1) at 2.28 eV.", "At a charge of +3, with one unpaired electron and 69% of the atoms' spin on one Ti, it has 4 P at 2.39 Å and 6 Ga at 2.90 Å. At a charge of +2, with two unpaired electrons and 70% of the atoms' spin on one Ti, it has 3 Ga at 2.61 Å, 1 Al at 2.62 Å and 6 P at 2.64 to 2.73 Å. At a charge of +1, with three unpaired electrons and 60% of the atoms' spin on one Ti, it has 3 Ga at 2.57 Å, 1 Al at 2.60 Å and 6 P at 2.70 to 2.73 Å. At a charge of 0, with two unpaired electrons and 69% of the atoms' spin on one Ti, it has 3 Ga at 2.54 to 2.57 Å, 1 Al at 2.60 Å and 6 P at 2.70 to 2.76 Å.", "At a charge of +4 it can rearrange, but the best such structure that was found misses being stable by 0.19 eV where it comes nearest: it has 4 P at 2.35 Å.", "The defect's own relaxation in HSE06 gained 0.01 eV at +4, 0.01 eV at +3, 0.02 eV at +2, 0.01 eV at +1, 0.01 eV at 0, 0.01 eV at −1 and 0.01 eV at −2.", "Of that relaxation, 0.04 eV is the correction for the cell's size, mostly for the ions' polarisation beyond it. The motion and its forces are only those within the cell. By the forces that set off that motion, the phonons' mean energy is 36 meV, and so the Huang–Rhys factor is 4.2. That makes the band 0.17 eV wide at half its height in the cold, and 0.22 eV at 300 K. The two states' parabolas cross 3.1 eV up, which is the classical barrier to capture without light. Any error in HSE06's gap passes into these energies. Stiff modes rule the phonons' mean energy, so the Huang–Rhys factor is a lower bound. This isn't the light of a transition within Ti's own d or f shells, which wasn't calculated. This hybrid's light, as it's calculated here, wasn't checked against measurement.", "Where Ti has a partly filled d or f shell, its levels are less sure, since its starting structures and spins come from semilocal functionals, and a hybrid too can misplace such a shell. That near the valence-band top, and at so high a charge, (+3/+2) may not lie in the gap at all, given the error of the correction for the cell's size.", "Only the nearest neighbours are listed, so longer bonds may be left out."], "on DD-RSH-CAM": ["Our DFT code then relaxed the perfect cell and seven of the defect's structures in DD-RSH-CAM, on the same lattice. The perfect cell's atoms moved by up to 0.01 Å, which gained 0.01 eV, and the defect's structures were given the same moves beforehand. The valence-band top and the gap of 2.38 eV are DD-RSH-CAM's by our DFT code for the crystal's own cell, whose atoms were relaxed likewise, but on a k-mesh and with its symmetry kept. That widened the gap by 0.01 eV. DD-RSH-CAM's share of exact exchange falls from 100% at short range to 11% at long range, which is the inverse of the crystal's electronic permittivity, and is half way between at 0.4 Å.", "At each structure's end our DFT code searched for a lower electronic state, with the net spin free. The atoms were held in that search, so it can miss a state that is lower only once they have moved. At a charge of −2 it found a state 0.16 eV lower, with a net moment of 2.0 μB, which isn't counted, since a carrier is in a band or a wide orbital there, which gains too much by exchange with itself in so small a cell.", "With r²SCAN, VASP also relaxed the states that are stable or nearly so in a larger supercell, of 96 atoms whose images lie 13.4 Å apart, and corrected them likewise. That changed their energies by −0.21 eV at +4, −0.13 eV at +3, +0.11 eV at +2, +0.08 eV at +1, +0.24 eV at 0 and +0.32 eV at −1. DD-RSH-CAM wasn't run in that cell, and its energies at those charges are given the same changes. A still larger cell might move a level by up to as much again, either way. Any other charge takes the change of the nearest one that was repeated.", "Its levels in DD-RSH-CAM aren't settled, since at a charge of 0 a carrier has a wide orbital, which in so small a cell gains up to 0.2 eV too much by exchange with itself.", "Counting from the valence-band top, the study from r²SCAN's energies, in HSE06's gap of 2.3 eV, has (+4/+3) at 0.00 eV; (+3/+2) at 0.22 eV; (+2/+1) at 0.68 eV; (+1/0) at 1.97 eV; (0/−1) at 2.28 eV. That puts (+4/+3) 2.29 eV, (+3/+2) 2.06 eV, (+2/+1) 1.61 eV, (+1/0) 0.31 eV and (0/−1) 0.00 eV below HSE06's conduction-band bottom.", "These further numbers aren't settled. By DD-RSH-CAM's own states, at +4, +3, +2, +1, 0, −1 and −2, (+3/+2) lies 0.12 eV above the valence-band top, (+2/+1) lies 0.96 eV above the valence-band top and (+1/0) lies 0.17 eV below the conduction-band bottom. The energy of so spread an electron depends on the cell. At its one k-point, the perfect crystal's lowest empty level lies 0.28 eV above the conduction-band bottom, and the electron gains up to 0.21 eV by exchange with itself."]}, "run_times": ["HSE06 single point, with a search for lower states, in our DFT code, 2 runs (48 to 49 atoms): 89 to 136 s each on 8 vCPUs (AMD EPYC, Intel Xeon).", "HSE06 relaxation, with a search for lower states, in our DFT code, 9 runs (48 to 49 atoms): 38 to 1,266 s each on 8 vCPUs (AMD EPYC, Intel Xeon).", "HSE06 band edges of the host in our DFT code, 2 runs (8 atoms): 6 to 7 s each on 16 vCPUs (AMD EPYC, Intel Xeon).", "HSE06 relaxation of the host's own cell in our DFT code (8 atoms): 9 s on 8 vCPUs (AMD EPYC).", "DD-RSH-CAM single point, with a search for lower states, in our DFT code (48 atoms): 272 s on 8 vCPUs (Intel Xeon).", "DD-RSH-CAM relaxation, with a search for lower states, in our DFT code, 8 runs (48 to 49 atoms): 161 to 1,958 s each on 8 vCPUs (AMD EPYC, Intel Xeon).", "DD-RSH-CAM band edges of the host in our DFT code, 2 runs (8 atoms): 9 s each on 16 vCPUs (AMD EPYC).", "DD-RSH-CAM relaxation of the host's own cell in our DFT code (8 atoms): 35 s on 8 vCPUs (Intel Xeon).", "HSE06 single point of a reference in our DFT code (2 atoms): 21 s on 8 vCPUs (AMD EPYC).", "r²SCAN single point, with a search for lower states, in our DFT code, 7 runs (48 to 49 atoms): 35 to 310 s each on 8 vCPUs (AMD EPYC, Intel Xeon).", "r²SCAN single point of a reference in our DFT code (2 atoms): 5 s on 8 vCPUs (AMD EPYC).", "G₀W₀ of the host in our DFT code (8 atoms): 8 s on 16 vCPUs (AMD EPYC).", "G₀W₀ of a doped supercell in our DFT code (49 atoms): 60 s on 16 vCPUs (Intel Xeon)."]}